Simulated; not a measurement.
{"formula": "Lu3ScO6", "space_group": "R-3", "property": "large polarons", "method": {"name": "r²SCAN, by Fröhlich's model and Feynman's solution of it, from the band masses, the Born charges and the vibrations at Γ", "program": "dft", "known_error": "In our tests on six simple semiconductors and halides, the electrons' coupling lay within 20% of the value that follows from measurements in five (listed by Devreese, arXiv:cond-mat/0004497) and was half of it in CuCl (whose measured phonon we took from memory), and holes, edges of d or f bands and compounds of Pb, Bi or Po weren't tested."}, "notes": ["r²SCAN puts lutetium's filled 4f level too high, which may make the holes too heavy. In our tests on 66 wide-gap oxides of Lu, their conductivity mass in r²SCAN was typically 1.5 times that on HSE06's bands, and in 20 it was over twice that.", "Masses are in electron masses, at the polar phonons' energy from each band edge, and α is the Fröhlich coupling. The model leaves out short-range forces, which can trap a carrier whatever its α.", "The remaining notes are on the crystal's structure and ground state.", "The gap in r²SCAN is typically 20 to 30% too narrow, by our tests."], "values": {"electron_frohlich_coupling": 1.65, "electron_polaron_binding_meV": 127, "electron_polaron_mass_m_e": 0.69, "hole_frohlich_coupling": 4.86, "hole_polaron_binding_meV": 392, "hole_polaron_mass_m_e": null, "mean_longitudinal_polar_phonon_meV": 75}, "structure": {"cell": {"a": 9.266, "c": 10.786}, "sites": [["Lu", "18f", 0.0411, 0.2666, 0.2063], ["Sc", "3a", 0, 0, 0], ["Sc", "3b", 0, 0, 0.5], ["O", "18f", 0.0258, 0.2112, 0.4024], ["O", "18f", 0.0279, 0.1865, 0.8771]], "relaxed_in": "r²SCAN", "starting_structure": "a guess, made by putting other elements into another crystal's structure, and relaxing or resizing it with learned potentials"}, "ground_state": {"method": "r²SCAN", "program": "dft", "energy_above_hull_meV_per_atom": 0, "magnetic_order": "none"}, "notes_on_the_results": {"notes": ["ε∞ is 3.94 and ε₀ is 12.6, and 1/ε∞ − 1/ε₀, as a mean over directions, is 0.174. The longitudinal polar modes that screen most lie between 69 and 81 meV.", "Electrons, at Γ: the conductivity mass is 0.51, and α uses ⟨√m⟩² = 0.49. Summed over the polar modes, α is 1.65, and with a mean phonon of 75 meV the length √(ħ/2mω) is 10.2 Å. The polaron is bound by 127 meV, and its mass is 0.69.", "Holes, at Γ: the conductivity mass is 6.0, and α uses ⟨√m⟩² = 4.3, over 2 bands. Summed over the polar modes, α is 4.86, and with a mean phonon of 75 meV the length √(ħ/2mω) is 3.5 Å. The polaron is bound by 392 meV, and its mass is 24. The bands' mixing, which is left out, would make the polaron heavier. By direction and band, the masses run from about 0.76 to 13 or more, so one mass stands for them only roughly. So heavy a carrier, with so short a length, may really be a small polaron, which this model doesn't describe. Many carriers would lie further from the edge than the band was followed, so the conductivity mass and the polaron's mass are rough. The band is no ellipsoid, and by a rough estimate its warping could change the polaron's mass by over a fifth. So the polaron's mass counts as no value.", "Each band within 0.12 eV of an edge is calculated out to 0.4 Å⁻¹ from it, and interpolated smoothly between the calculated directions. The conductivity mass is from the carriers' mean squared speed in those bands, by Boltzmann's weights. Their kT is set to two fifths of the phonons' energy, so that a parabolic band's current would be carried at that energy.", "For the coupling and the range of masses, a band is taken as a parabola in each direction, which understates α and the polaron's mass where it flattens further out. Where it doesn't reach the phonons' energy, the parabola is fitted where it comes nearest to that, and is rough. In the coupling, a split-off band counts by its Boltzmann factor at 300 K, or is left out if it's over 0.04 eV away and flat in some direction. A polaron's mass is the conductivity mass times the factor that Feynman's whole solution gives for the ellipsoid that best fits its band."]}, "run_times": {"this_property": ["r²SCAN DFPT Γ-point phonons, permittivity and Born charges with their ground state (20 atoms, 54 k-points): 8.6 min on 16 vCPUs (AMD EPYC).", "r²SCAN single point with band energies (20 atoms, 54 k-points, bands at 77 k-points): 11 s on 16 vCPUs (AMD EPYC).", "Together these used 2.4 vCPU-hours."]}}